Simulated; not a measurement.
{"formula": "ScCl3", "space_group": "R-3", "property": "relaxed structure and ground state", "method": {"name": "SCAN", "program": "VASP 6.6.1", "in_general": "The crystal is relaxed with density functional theory in VASP, a plane-wave PAW code, using SCAN, a meta-GGA functional, with spin. DFT starts from a learned potential's guess (PET-MAD or PET-OMat) where that lies near the starting structure, and from the starting structure too where the guess goes far. A few collinear magnetic orders are tried wherever a moment survives, and the relaxation keeps the starting symmetry unless such an order lowers it. All this is at 0 K, for perfectly ordered crystals, without zero-point energy, spin–orbit coupling, a Hubbard U or long-range dispersion forces. VASP gives the energies, forces and stresses, and our own optimiser moves the atoms and the cell, with the stress corrected for the finite cutoff."}, "structure": {"cell": {"a": 6.387, "c": 18.052}, "sites": [["Sc", "6c", 0, 0, 0.1668], ["Cl", "18f", 0.0003, 0.3602, 0.5782]], "relaxed_in": "SCAN", "starting_structure": "a measured one from the Crystallography Open Database", "before_relaxation": {"space_group": "R-3", "cell": {"a": 6.378, "c": 17.79}, "sites": [["Sc", "6c", 0, 0, 0.1667], ["Cl", "18f", 0.001, 0.3457, 0.5791]]}}, "values": {"volume_Å3_per_atom": 26.58, "density_g_per_cm3": 2.36, "formation_energy_eV_per_atom": -2.465, "band_gap_eV": 4.22, "least_direct_gap_eV": 4.34, "magnetic_order": "none"}, "measured": ["Measured at 293 K: a = 6.378 Å and c = 17.790 Å (Acta Chemica Scandinavica, 1994; COD 1558410). The relaxed volume is 1.8% larger. In the measured cell, the relaxed fractional coordinates put every atom within 0.10 Å of its measured place."], "notes_on_the_results": {"notes": ["Relaxed ScCl₃: space group R-3, 8 atoms in the primitive cell, 26.58 Å³ per atom, 2.36 g/cm³", "Neighbours: Sc has 6 Cl at 2.49 Å [ScCl₆ octahedron, angles 84 to 94°]. Cl has 2 Sc at 2.49 Å (96° apart). The shortest Sc–Sc distance is 3.69 Å.", "The strongest bonds, judged by their lengths, form layers, and the shortest contact between those is Cl–Cl at 3.79 Å.", "Formation energy: −2.465 eV per atom, from hcp Sc (space group P6_3/mmc, ferromagnetic in SCAN, unlike the real metal) and Cl₂ molecules.", "Magnetism: no moments survive from a start with parallel spins.", "Band gap (SCAN): 4.22 eV, indirect, from a point near k = (0.21, −0.08, 0.07) to the zone-boundary point k = (0.5, 0, 0.5). The least direct gap is 4.34 eV, at the zone-boundary point k = (0.5, 0, 0.5). Here k is in the reciprocal axes of the conventional cell."]}, "run_times": {"this_calculation": ["VASP, SCAN single point (8 atoms, 25 k-points, spin-polarised, light settings): 90 s on 4 vCPUs (AMD EPYC).", "The learned potential PET-OMat, finite-difference Hessian to precondition DFT's relaxation, 2 runs (8 atoms): 10 s each on 4 vCPUs (AMD EPYC).", "VASP, SCAN relaxation (8 atoms, 25 k-points, 5 steps): 4.3 min on 4 vCPUs (AMD EPYC).", "VASP, SCAN relaxation (8 atoms, 100 k-points, 3 steps): 3.9 min on 16 vCPUs (AMD EPYC).", "VASP, SCAN single point with band energies (8 atoms, 50 k-points, bands at 142 k-points): 11 min on 4 vCPUs (AMD EPYC).", "Together these used 2.2 vCPU-hours."]}}